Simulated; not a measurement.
{"title": "A matched pair for the selective deposition of Ru: Ru(EtCp)₂, with MeSH as the inhibitor, on Ru(0001) and on SiOCH", "precursor": "Ru(EtCp)₂ [bis(ethylcyclopentadienyl)ruthenium]", "inhibitor": "MeSH [methanethiol]", "co-reactant": "H₂ [hydrogen]", "series": ["Selective deposition: Ru(EtCp)₂ [bis(ethylcyclopentadienyl)ruthenium], after each inhibitor, on two surfaces. The first is bare Ru(0001), and the second is methylated amorphous SiO₂ (a model of SiOCH), with 2.8 Si–CH₃ and 1.4 OH per nm²"], "method": "Plane-wave PAW DFT, on periodic slabs. Learned potentials quenched any glass and proposed the poses and paths, and r²SCAN+rVV10 refined the lowest, so it gives the structures, bond lengths and charges. The other functionals' energies are single points on those structures, with hybrids only where the slab has a gap. A lower pose or path may exist, and only a few sorts of first reaction were searched. On a layer those were up to three sorts at what is left of the surface, and one attack on the inhibitor.", "known_errors": "Such calculations failed our test of whether they predict a measured selectivity. A kinetic rule, which we fixed beforehand, turned their energies into a call of growth on one surface, on the other, or with no selectivity. It was right for 22 of 50 published cases (44%), where always saying “no selectivity” is right for 25. Of the 25 selective cases it got 6 and had 3 backwards, and it called 9 of the other 25 selective. Where all the functionals agreed it was right for 19 of 38. On 24 further cases it got 11, as does that same guess. This tests the slabs, the energies and that rule together, and says nothing of any one energy's accuracy. The simpler comparisons of rates that are given here weren't tested themselves, and neither they nor the methods' agreement should be read as a forecast of whether or where a film grows. Each surface is one small, ideal patch, which is taken to stay as it is. A rate is that of the most reactive site that was found, however scarce, so a face with few such sites can seem as reactive as one with many. Steps, grain boundaries, dirt, later reactions, the precursor's decomposition in the gas and the growth of nuclei are left out, so a ratio of first steps' rates isn't a film's selectivity. This method's transition states missed our check against measurements: r²SCAN+rVV10 put 18 of 19, mostly of small molecules on silicon and metals, lower against the gas than experiments do, and was off by 0.38 eV on average (76% of their mean size, or 3.7 decades in a rate at 250 °C), and rev-vdW-DF2 by 0.30 eV (59%). A second check judged r²SCAN+rVV10's mean errors by pass marks that we fixed beforehand. Its measurements are mostly of small molecules, and its desorptions mostly of weakly bound ones, near 200 K. The 55 free-energy barriers to desorption from metals were 22% off, mostly too high, which passes, but is no better than guessing one value for all (rev-vdW-DF2 was 30% off, mostly too low, and misses). Without Au and Ag r²SCAN+rVV10's error is 32%, which would miss. The 31 on bare oxides and graphite were 18% off, which passes (rev-vdW-DF2 was 29% off, and misses). The 20 prefactors of desorption were 1.5 decades off, mostly too high, which only just passes, but is no better than guessing one value for all. The 16 free-energy barriers to a first reaction on metals were 26% off, mostly too low, which misses (rev-vdW-DF2 was 26% off, mostly too low, and misses). The 14 free-energy barriers to a layer's decomposition on metals were 51% off, mostly too high, which misses, and is no better than guessing one value for all (rev-vdW-DF2 was 50% off, and misses). The worst was four times too high, in a perfect layer that left its fragments no free site, and 3 more layers gave no value. The 10 chances that a precursor reacts at a collision were 4.2 decades off, too high in 8, which misses, and is no better than guessing one value for all (rev-vdW-DF2 was 4.0 decades off, too high in 8, and misses). About half of those references are our estimates from the dose that saturates a face, whereas the calculation is for its best site. The 12 chances that H₂ or CH₄ reacts at a collision with a metal were 1.6 decades off, too high in 12, which passes (rev-vdW-DF2 was 1.0 decades off, too high in 10, and passes). The 43 full layers' densities were 27% off, which misses. On metals the outcome was right for 42 of 43 molecules that react on heating, and 18 of 27 that leave whole, which misses. Another 5 of its slowest cases hadn't ended. No rate was checked for a precursor of Mo, Ru or Hf, on a native oxide, or for any precursor on a layer. The SiOCH slab may not be in its lowest form. ", "definitions": "Energies are electronic ones, in eV, with no zero-point term. A binding energy, a top and a reaction energy count from the surface and the molecule apart, and are negative where they lie lower. A reaction's top is its highest saddle, or what stands in for one, and its products may lie higher still. Its barrier is that top above the whole molecule's bound state, as it's given. No barrier was searched between that state and the gas or a path's start, so the desorption barrier is taken as the binding's size. A reaction's values are those of the site where its path was followed, and its product may lie lower at another. A table of the fastest reaction's rates takes each method's own fastest at each temperature. But on a layer each reaction's way in from the gas was followed too, and gives the top where it's the harder step. A layer's loss counts from the intact layer, with any co-reactant apart. It's that of one of the better-held molecules, so a weaker one may go sooner, and the last ones later. A method that has no value for it is given r²SCAN+rVV10's in the fates. Those and the uptakes are a freshly dosed layer's, before any co-reactant. A star marks what is bound to the surface, and ·H a molecule or ligand that has taken up a hydrogen.", "rates": {"about": "Rates are by transition-state theory, from each named method's energies on r²SCAN+rVV10's structures, with a value for each temperature. The spread is the range of the methods' logarithms. rev-vdW-DF2 and optB88-vdW are close kin, so their agreement shows little. Gases are ideal, with their translation, rigid rotation, symmetry number and spin. Calculated vibrations are r²SCAN+rVV10's harmonic ones, of the whole molecule and of the surface's light atoms that it engages. A small imaginary one counts as real, and any under 50 cm⁻¹ is raised to that. Estimated vibrations come from a rule of ours, which turns a gas's rigid motions into soft vibrations and is fitted to calculated ones, so their prefactors are only typical ones. On 919 calculated states, most of them outside that fit, it misses the free energy's thermal part by 12% on average (about 13-fold in a rate at 280 °C), and by far more with bulky ligands, so it's shifted to match a like calculated state where there is one. For a bulky precursor that is bonded or reacting on an insulator's layer, that shift instead comes from fits of ours to how tightly its structure is held, made on about 4,000 calculated states. With each face left out in turn, they miss those states' thermal part by 5% on average (about threefold in a rate at 250 °C). They're less sure in the most crowded states, and at a top that is no saddle. On a conductor's layer the same fits are used, and are less sure, since they were made on insulators. They're corrected there by half of their mean miss on the clean face, for that precursor or else for others. Every site is taken to cover 0.2 nm², to match the calculated one, to ignore its neighbours and to trap each molecule that strikes it while it's empty. Desorption follows from that by detailed balance. “At once” marks a constant over kT/h, about 10¹³ s⁻¹, where this theory fails and no spread is given. A reaction's rate is how fast an unreacted site is converted for good, if that were its only reaction. A product can fall back until its by-product leaves, or until a further step uses it up, which is assumed to take a second. Only the time that a site spends unreacted is counted, so a rate can exceed that step's. A layer's group that leaves as a molecule counts as lost only once it's in the gas. An H atom that splits off an arriving molecule on a metal is assumed not to return. The rate includes the wait for a molecule, so it can't exceed the collisions, and methods that all reach that limit may still differ on the barrier. Tunnelling, other conformers and a weakly bound molecule's free gliding are left out, so the spread isn't the whole error. These are single steps on an ideal face, and not rates of growth.", "celsius": [150, 250, 350], "pressures_Pa": {"precursor": 10, "inhibitor": 100, "co-reactant": 100}}, "surfaces": {"Ru(0001)": {"is": "bare Ru(0001)", "work_function_eV": {"r²SCAN+rVV10": 5.15}}, "SiOCH": {"is": "methylated amorphous SiO₂ (a model of SiOCH), with 2.8 Si–CH₃ and 1.4 OH per nm²", "note": "This is one patch of 1.5 nm² of one glass, whose sites differ from each other and from other patches'. It has strained small rings, and hollows about 5 Å deep. Its methyls are all on top, where a real low-k film also has them inside, and often pores.", "slab's_band_edges_from_the_vacuum_eV": {"r²SCAN+rVV10": {"highest_filled": -7.73, "lowest_empty": -1.43}, "HSE06-D3(BJ)": {"highest_filled": -8.57, "lowest_empty": -1.24}}}}, "precursor_on_the_clean_surfaces": {"Ru(0001)": {"cell": "1.01 nm², 64 atoms before the gas, 3×3 k-points and 510 eV", "doubts": ["Some of these results are doubtful; see the notes after them."], "whole_molecule": {"held_by": "3 bonds between its Ru and the face's Ru and 5 bonds between its C and the face's Ru", "shortest_distances_Å": {"its Ru to the face's Ru": 2.56, "its C to the face's Ru": 2.14}, "its_most_stretched_bond": "Ru–C, by 114%", "bader_charge_of_the_bound_molecule_e": -0.38, "binding_energy_eV": {"r²SCAN+rVV10": -3.15, "rev-vdW-DF2": -2.7, "optB88-vdW": -2.62, "spread": "0.53 eV (17%)"}, "vibrations": "calculated", "desorption": {"log10_prefactor_per_second_at_250_C": 18.1, "log10_rate_constant_per_second": {"r²SCAN+rVV10": [-20.3, -13.0, -8.0], "rev-vdW-DF2": [-15.0, -8.6, -4.3], "optB88-vdW": [-14.0, -7.9, -3.7], "spread": [6.3, 5.1, 4.3]}}}, "fastest_reaction_by_r²SCAN+rVV10_at_250_C": {"equation": "Ru(EtCp)₂ → C₁₄H₁₇Ru* + H*, by C–H scission", "doubts": ["Its top is the highest structure on the lowest way through all that DFT's search calculated, and may be no true saddle.", "Some of these results are doubtful; see the notes after them."], "sort": "scission of one of its C–H bonds", "lengths_at_its_top_Å": {"C–H, parting": 1.44}, "bader_charge_of_the_gas's_atoms_at_its_end_e": -0.59, "barrier_eV": {"r²SCAN+rVV10": 0.21, "rev-vdW-DF2": 0.18, "optB88-vdW": 0.22, "spread": "0.04 eV (19%)"}, "reaction_energy_eV": {"r²SCAN+rVV10": -3.94, "rev-vdW-DF2": -3.44, "optB88-vdW": -3.31, "spread": "0.63 eV (16%)"}, "vibrations": "calculated", "log10_prefactor_per_second_at_250_C": 13.0, "notes_on_the_results": {"doubts": ["An approximate top stands in for its transition state, so its rate is rough.", "On its path the molecule comes near its periodic image, so the values include that contact."]}}, "log10_rate_of_the_fastest_reaction_per_site_per_second": {"r²SCAN+rVV10": [4.2, 4.1, 4.1], "rev-vdW-DF2": [4.2, 4.1, 4.1], "optB88-vdW": [4.2, 4.1, 4.1], "spread": [0.0, 0.0, 0.0]}, "other_reactions": [{"equation": "Ru(EtCp)₂ → Ru(EtCp)* + EtCp*", "no_result": "DFT followed it, but its top, its product or its rate was unsound, so its values are left out. As calculated it wasn't clearly faster than those that are given, though it might be."}], "notes_on_the_results": {"doubts": ["The bound molecule comes within 2.3 Å of its periodic image, so its energy includes that contact.", "The bound molecule has a bond far longer than in the gas (Ru–C, by 114%), so it's only loosely called whole. Its binding, and the barriers that count from it, are those of a molecule that has already opened or partly come apart."]}}, "SiOCH": {"cell": "1.45 nm², 109 atoms before the gas, 1×1 k-points and 540 eV", "whole_molecule": {"held_by": "no bond or hydrogen bond, going by distances", "shortest_distances_Å": {"its C to the face's H": 2.1}, "bader_charge_of_the_bound_molecule_e": 0.03, "binding_energy_eV": {"r²SCAN+rVV10": -0.84, "rev-vdW-DF2": -0.77, "optB88-vdW": -1.1, "HSE06-D3(BJ)": -0.97, "ωB97M-V": -0.9, "spread": "0.33 eV (39%)"}, "vibrations": "calculated", "desorption": {"log10_prefactor_per_second_at_250_C": 17.3, "log10_rate_constant_per_second": {"r²SCAN+rVV10": [8.6, 10.3, 11.4], "rev-vdW-DF2": [9.3, 10.9, 11.9], "optB88-vdW": [5.5, 7.8, 9.3], "HSE06-D3(BJ)": [7.0, 9.0, 10.3], "ωB97M-V": [7.8, 9.6, 10.8], "spread": [3.8, 3.1, 2.6]}}}, "fastest_reaction_by_r²SCAN+rVV10_at_250_C": {"equation": "O–H* + Ru(EtCp)₂ → O–Ru(EtCp)* + EtCpH", "doubts": ["Some of these results are doubtful; see the notes after them."], "sort": "exchange of its EtCp with the face's O–H", "lengths_at_its_top_Å": {"O–H, parting": 1.24, "H–C, forming": 1.35, "Ru–O, forming": 2.17}, "barrier_eV": {"r²SCAN+rVV10": 2.02, "rev-vdW-DF2": 1.98, "optB88-vdW": 1.91, "HSE06-D3(BJ)": 2.21, "ωB97M-V": 2.35, "spread": "0.44 eV (22%)"}, "reaction_energy_with_the_by_product_in_the_gas_eV": {"r²SCAN+rVV10": 1.98, "rev-vdW-DF2": 1.89, "optB88-vdW": 1.57, "HSE06-D3(BJ)": 1.96, "ωB97M-V": 2.02, "spread": "0.45 eV (23%)"}, "desorption_barrier_of_the_by_product_eV": {"r²SCAN+rVV10": 1.73, "rev-vdW-DF2": 1.62, "optB88-vdW": 1.71, "HSE06-D3(BJ)": 1.57, "ωB97M-V": 1.57, "spread": "0.16 eV (9%)"}, "vibrations": "calculated", "log10_prefactor_per_second_at_250_C": 12.2, "notes_on_the_results": {"doubts": ["A stretch of its way has no located saddle, and a higher one may lie there."]}}, "log10_rate_of_the_fastest_reaction_per_site_per_second": {"r²SCAN+rVV10": [-18.6, -14.5, -11.5], "rev-vdW-DF2": [-17.8, -13.6, -10.9], "optB88-vdW": [-13.9, -10.6, -8.3], "HSE06-D3(BJ)": [-18.7, -14.3, -11.4], "ωB97M-V": [-19.5, -15.1, -12.5], "spread": [5.6, 4.5, 4.2]}}}, "inhibitor_on_the_clean_surfaces": {"Ru(0001)": {"cell": "1.01 nm², 64 atoms before the gas, 3×3 k-points and 510 eV", "whole_molecule": {"held_by": "2 bonds between its S and the face's Ru", "shortest_distances_Å": {"its S to the face's Ru": 2.31}, "bader_charge_of_the_bound_molecule_e": 0.01, "binding_energy_eV": {"r²SCAN+rVV10": -1.8, "rev-vdW-DF2": -1.57, "optB88-vdW": -1.47, "spread": "0.33 eV (18%)"}, "vibrations": "calculated", "desorption": {"log10_prefactor_per_second_at_250_C": 17.2, "log10_rate_constant_per_second": {"r²SCAN+rVV10": [-3.0, 0.9, 3.5], "rev-vdW-DF2": [-0.3, 3.0, 5.3], "optB88-vdW": [0.9, 4.0, 6.1], "spread": [3.9, 3.1, 2.6]}}}, "fastest_reaction_by_r²SCAN+rVV10_at_250_C": {"equation": "MeSH → SMe* + H*, by S–H scission", "sort": "scission of its S–H bond", "lengths_at_its_top_Å": {"S–H, parting": 1.43}, "bader_charge_of_the_gas's_atoms_at_its_end_e": -0.52, "barrier_eV": {"r²SCAN+rVV10": 0.17, "rev-vdW-DF2": 0.18, "optB88-vdW": 0.22, "spread": "0.05 eV (29%)"}, "top_eV": {"r²SCAN+rVV10": -1.63, "rev-vdW-DF2": -1.39, "optB88-vdW": -1.25, "spread": "0.38 eV (23%)"}, "reaction_energy_eV": {"r²SCAN+rVV10": -3.22, "rev-vdW-DF2": -2.89, "optB88-vdW": -2.72, "spread": "0.50 eV (16%)"}, "vibrations": "calculated", "log10_prefactor_per_second_at_250_C": 12.5}, "log10_rate_of_the_fastest_reaction_per_site_per_second": {"r²SCAN+rVV10": [5.6, 5.5, 5.5], "rev-vdW-DF2": [5.6, 5.5, 5.5], "optB88-vdW": [5.6, 5.5, 5.5], "spread": [0.0, 0.0, 0.0]}, "other_reactions": [{"equation": "MeSH → CH₃S* + H*", "r²SCAN+rVV10": {"reaction_energy_eV": -3.22}}, {"equation": "MeSH → CH₃S* + H*, by C–H scission", "doubts": ["Some of these results are doubtful; see the notes after them."], "r²SCAN+rVV10": {"top_eV": -1.2, "reaction_energy_eV": -2.11}, "notes_on_the_results": {"doubts": ["Its reaction energy is that of a lower form of the product, to which no way was calculated."]}}]}, "SiOCH": {"cell": "1.45 nm², 109 atoms before the gas, 1×1 k-points and 540 eV", "whole_molecule": {"held_by": "1 hydrogen bond between its S and the face's H", "shortest_distances_Å": {"its S to the face's H": 2.3}, "bader_charge_of_the_bound_molecule_e": 0.05, "binding_energy_eV": {"r²SCAN+rVV10": -0.55, "rev-vdW-DF2": -0.55, "optB88-vdW": -0.66, "HSE06-D3(BJ)": -0.63, "ωB97M-V": -0.54, "spread": "0.12 eV (22%)"}, "vibrations": "calculated", "desorption": {"log10_prefactor_per_second_at_250_C": 15.5, "log10_rate_constant_per_second": {"r²SCAN+rVV10": [10.3, 11.4, 12.0], "rev-vdW-DF2": [10.4, 11.4, 12.0], "optB88-vdW": [9.0, 10.3, 11.1], "HSE06-D3(BJ)": [9.4, 10.6, 11.4], "ωB97M-V": [10.4, 11.4, 12.1], "spread": [1.4, 1.1, 1.0]}}}, "fastest_reaction_by_r²SCAN+rVV10_at_250_C": {"equation": "OH* + MeSH → SMe* + H₂O", "sort": "condensation of its S–H with the face's O–H group", "lengths_at_its_top_Å": {"S–H, parting": 1.76, "Si–O, parting": 1.8, "H–O, forming": 1.12, "Si–S, forming": 2.4}, "barrier_eV": {"r²SCAN+rVV10": 1.6, "rev-vdW-DF2": 1.57, "optB88-vdW": 1.66, "HSE06-D3(BJ)": 1.66, "ωB97M-V": 1.75, "spread": "0.18 eV (11%)"}, "top_eV": {"r²SCAN+rVV10": 1.05, "rev-vdW-DF2": 1.02, "optB88-vdW": 1.0, "HSE06-D3(BJ)": 1.03, "ωB97M-V": 1.21, "spread": "0.21 eV (20%)"}, "reaction_energy_with_the_by_product_in_the_gas_eV": {"r²SCAN+rVV10": 0.44, "rev-vdW-DF2": 0.39, "optB88-vdW": 0.36, "HSE06-D3(BJ)": 0.31, "ωB97M-V": 0.42, "spread": "0.13 eV (30%)"}, "desorption_barrier_of_the_by_product_eV": {"r²SCAN+rVV10": 0.34, "rev-vdW-DF2": 0.28, "optB88-vdW": 0.34, "HSE06-D3(BJ)": 0.3, "ωB97M-V": 0.31, "spread": "0.06 eV (18%)"}, "vibrations": "calculated and estimated", "log10_prefactor_per_second_at_250_C": 11.2}, "log10_rate_of_the_fastest_reaction_per_site_per_second": {"r²SCAN+rVV10": [-10.4, -9.5, -7.8], "rev-vdW-DF2": [-11.6, -9.2, -7.6], "optB88-vdW": [-10.9, -9.0, -7.4], "HSE06-D3(BJ)": [-9.3, -9.3, -7.7], "ωB97M-V": [-11.8, -10.8, -9.1], "spread": [2.5, 1.8, 1.7]}, "other_reactions": [{"equation": "MeSH → SMe* + H*, by S–H scission, opening one of the face's Si–O bonds", "r²SCAN+rVV10": {"reaction_energy_eV": -0.29}, "notes_on_the_results": {"doubts": ["At 250 °C its product mostly falls back."]}}]}}, "inhibitor_layers": {"Ru(0001)": {"form": "a layer of CH₃S from MeSH, held by S–Ru bonds (MeSH → CH₃S* + ½ H₂)", "molecules_in_the_cell": 10, "molecules_per_nm2": 6.3, "height_Å": 4.0, "bonds_to_the_face": {"S–Ru": {"for_each_molecule": 3.0, "mean_Å": 2.44}}, "share_of_the_face_hidden_from_above": 0.89, "widest_opening_from_above_Å": 1.0, "widest_opening_with_one_missing_Å": 2.1, "energy_of_adding_the_first_eV": {"r²SCAN+rVV10": -2.59, "rev-vdW-DF2": -2.38, "optB88-vdW": -2.28, "spread": "0.31 eV (12%)"}, "loss_by_heat": {"equation": "CH₃S* → CH₃* + S*", "doubts": ["Some of these results are doubtful; see the notes after them."], "top_eV": {"r²SCAN+rVV10": 0.57, "rev-vdW-DF2": 0.61, "optB88-vdW": 0.73, "spread": "0.16 eV (28%)"}, "reaction_energy_eV": {"r²SCAN+rVV10": -0.09, "rev-vdW-DF2": -0.02, "optB88-vdW": 0.04, "spread": "0.13 eV"}, "vibrations": "calculated and estimated", "log10_rate_of_crossing_its_top_per_molecule_per_second": {"r²SCAN+rVV10": [6.4, 7.6, 8.4], "rev-vdW-DF2": [5.8, 7.1, 8.0], "optB88-vdW": [4.4, 6.0, 7.1], "spread": [2.0, 1.6, 1.3]}, "notes_on_the_results": {"doubts": ["By r²SCAN+rVV10 at 250 °C its product mostly falls back, so its rate of crossing is an upper limit on its decomposing by this path.", "In CH₃S* → CH₃* + S* nothing was followed to the gas. Its products lie where the path ended, which may be far above their lowest places. So the molecule may decompose nearly as fast as it crosses that top."]}}, "loss_by_H₂": {"equation": "CH₃S* + H₂ → MeSH + H*", "doubts": ["Some of these results are doubtful; see the notes after them."], "top_eV": {"r²SCAN+rVV10": 0.59, "rev-vdW-DF2": 0.7, "optB88-vdW": 0.87, "spread": "0.28 eV (47%)"}, "note": "In r²SCAN+rVV10 its top is crossed far faster than this, and the rate is set by the escape of what leaves.", "reaction_energy_with_the_by_product_adsorbed_eV": {"r²SCAN+rVV10": 0.28, "rev-vdW-DF2": 0.51, "optB88-vdW": 0.65, "spread": "0.37 eV (132%)"}, "reaction_energy_with_the_by_product_in_the_gas_eV": {"r²SCAN+rVV10": 1.38, "rev-vdW-DF2": 1.45, "optB88-vdW": 1.59, "spread": "0.21 eV (15%)"}, "vibrations": "calculated", "log10_rate_per_molecule_per_second": {"r²SCAN+rVV10": [-8.0, -5.0, -2.9], "rev-vdW-DF2": [-8.9, -5.6, -3.5], "optB88-vdW": [-10.6, -7.0, -4.6], "spread": [2.6, 2.0, 1.7]}, "notes_on_the_results": {"doubts": ["The layer is crowded, in that its weakest molecule gains 1.0 eV less than a lone one in r²SCAN+rVV10. Any one molecule's loss can relieve that, so a fast loss may only thin the layer."]}}}, "SiOCH": {"no_layer": "No layer was built, since by r²SCAN+rVV10 the whole molecule leaves within a second even at 100 °C, and no reaction that was found would leave a lasting product within an hour at 1 kPa and up to 400 °C."}}, "precursor_on_a_full_layer": {"Ru(0001)": {"note": "These take the layer as given, though r²SCAN+rVV10 doesn't show it to stay at 150 or 250 or 350 °C.", "cell": "1.57 nm², with 150 atoms in the slab and its layer, 2×2 k-points and a cutoff of 510 eV", "not_searched": ["The clean face's reaction Ru(EtCp)₂ → Ru(EtCp)* + EtCp* wasn't searched here."], "whole_molecule": {"held_by": "no bond or hydrogen bond, going by distances", "shortest_distances_Å": {"its H to an inhibitor's S": 2.71}, "height_of_its_Ru_above_the_undisturbed_layer's_highest_heavy_atom_Å": 3.2, "bader_charge_of_the_bound_molecule_e": 0.01, "binding_energy_eV": {"r²SCAN+rVV10": -0.68, "rev-vdW-DF2": -0.48, "optB88-vdW": -0.68, "spread": "0.20 eV (29%)"}, "vibrations": "estimated", "desorption": {"log10_prefactor_per_second_at_250_C": 18.2, "log10_rate_constant_per_second": {"r²SCAN+rVV10": [11.5, 12.8, "at once"], "rev-vdW-DF2": ["at once", "at once", "at once"], "optB88-vdW": [11.4, 12.8, "at once"]}}}, "fastest_reaction_by_r²SCAN+rVV10_at_250_C": {"equation": "Ru(EtCp)₂ → C₁₄H₁₇Ru* + H*, by C–H scission", "doubts": ["Some of these results are doubtful; see the notes after them."], "sort": "scission of one of its C–H bonds", "lengths_at_its_top_Å": {"C–H, parting": 1.59}, "reaction_energy_eV": {"rev-vdW-DF2": 2.89, "optB88-vdW": 2.71}, "vibrations": "estimated", "log10_prefactor_per_second_at_250_C": 12.1, "notes_on_the_results": {"doubts": ["By r²SCAN+rVV10 at 250 °C its H could return within a second, so its rate holds only if that H is carried off.", "The search moved inhibitors by up to 2.3 Å across the face, and the energies include that. No barrier to those moves was calculated, so the layer may block more than this shows."]}}}}, "precursor_on_a_layer_with_one_molecule_missing": {"Ru(0001)": {"note": "These take the layer as given, though r²SCAN+rVV10 doesn't show it to stay at 150 or 250 or 350 °C.", "cell": "1.57 nm², with 145 atoms in the slab and its layer, 2×2 k-points and a cutoff of 510 eV", "not_searched": ["The clean face's reaction Ru(EtCp)₂ → Ru(EtCp)* + EtCp* wasn't searched here."], "whole_molecule": {"held_by": "no bond or hydrogen bond, going by distances", "shortest_distances_Å": {"its H to an inhibitor's S": 2.72}, "height_of_its_Ru_above_the_undisturbed_layer's_highest_heavy_atom_Å": 2.6, "bader_charge_of_the_bound_molecule_e": -0.01, "binding_energy_eV": {"r²SCAN+rVV10": -0.83, "rev-vdW-DF2": -0.67, "optB88-vdW": -0.93, "spread": "0.26 eV (31%)"}, "vibrations": "estimated", "desorption": {"log10_prefactor_per_second_at_250_C": 18.2, "log10_rate_constant_per_second": {"r²SCAN+rVV10": [9.7, 11.4, 12.5], "rev-vdW-DF2": [11.6, 12.9, "at once"], "optB88-vdW": [8.5, 10.4, 11.6], "spread": [3.1, 2.5, null]}}}, "fastest_reaction_by_r²SCAN+rVV10_at_250_C": {"equation": "Ru(EtCp)₂ → C₁₄H₁₇Ru* + H*, by C–H scission", "doubts": ["Some of these results are doubtful; see the notes after them."], "sort": "scission of one of its C–H bonds", "lengths_at_its_top_Å": {"C–H, parting": 1.68}, "barrier_eV": {"r²SCAN+rVV10": 1.42, "rev-vdW-DF2": 1.37, "optB88-vdW": 1.42, "spread": "0.05 eV (4%)"}, "top_eV": {"r²SCAN+rVV10": 0.59, "rev-vdW-DF2": 0.7, "optB88-vdW": 0.49, "spread": "0.21 eV (36%)"}, "reaction_energy_eV": {"r²SCAN+rVV10": -0.03, "rev-vdW-DF2": 0.15, "optB88-vdW": -0.06, "spread": "0.21 eV"}, "vibrations": "estimated", "log10_prefactor_per_second_at_250_C": 12.8, "notes_on_the_results": {"doubts": ["By r²SCAN+rVV10 at 250 °C its H could return within a second, so its rate holds only if that H is carried off."]}}, "log10_rate_of_the_fastest_reaction_per_site_per_second": {"r²SCAN+rVV10": [-7.2, -6.1, -5.4], "rev-vdW-DF2": [-8.5, -7.2, -6.3], "optB88-vdW": [-6.0, -5.1, -4.5], "spread": [2.5, 2.1, 1.8]}, "other_reactions": [{"equation": "[CH₃S]* + Ru(EtCp)₂ → EtCp* + [CH₃S]Ru(EtCp), where the inhibitor's group is in square brackets", "r²SCAN+rVV10": {"reaction_energy_with_the_by_product_in_the_gas_eV": 3.89}, "notes_on_the_results": {"doubts": ["It rises to its products, with no saddle.", "In the learned potential its products didn't keep the equation's bonds while they lay together on the surface, so only their energy apart is given."]}}]}}, "comparison": {"about": "These are calculated steps on ideal slabs, and no forecast of whether or where a film grows, even where the methods agree. A rule that we built on such steps called 22 of 50 published cases of selective deposition rightly (44%), where always saying “no selectivity” gets 25. What follows comes from the same states as the rates above. The precursor's uptake is how often an empty site gains it for at least a second. Where the bound molecule stays that long, every collision is assumed to count, less any that a calculated saddle before that state turns back. Otherwise it's the collisions times the chance of its likeliest reaction that leaves its central atom there. It has a range where a product can fall back or carry that atom off, or where the whole molecule, if it ignored its neighbours, would fill most sites but leaves within a second, as the further step that uses that state up takes a second or no time. Where r²SCAN+rVV10 has a by-product leave within that second, its calculated exit is the further step, and gives no range. By our own criterion the inhibitor stays where a lone molecule takes the layer's form within 100 s at 100 Pa, and then can't return to the gas within a second. A form that loses an H to a metal, or an acidic one to a bare metallic nitride's N or a metal's adsorbed O (whose hop to the metal is assumed), stays instead unless it's over 0.2 eV uphill in free energy, with that H adsorbed or gone as H₂ at 0.1 Pa, and always where we lack the H's energy. The layer is then taken to be complete, unless heat removes one of its molecules, or takes one over the top of a scission on a metal (other than a β hydrogen's), within a second, which may only thin it, and the precursor then has no rate. Nor has it where a form that wouldn't last crosses such a top, or loses one of two fragments other than H, sooner than it returns to the gas. Otherwise, where no form stays the surface is taken to be clean, though a few molecules may still break there, and where only another form does, whose layer wasn't calculated, the precursor has no rate. A layer is full by our own cut-off on what a further molecule gains, and a missing molecule's site is as it was before the inhibitor came. Further bonds, cross-links and reactions of a molecule's leftover ligands are left out, and only a few sorts of loss were searched. A form that has given off a by-product is assumed not to return, though on a hydroxylated oxide it might, by taking a neighbouring OH's proton.", "the_inhibitor's_fate": {"Ru(0001)": {"r²SCAN+rVV10": ["thins or decomposes", "thins or decomposes", "thins or decomposes"], "rev-vdW-DF2": ["thins or decomposes", "thins or decomposes", "thins or decomposes"], "optB88-vdW": ["thins or decomposes", "thins or decomposes", "thins or decomposes"]}, "SiOCH": {"r²SCAN+rVV10": ["reacts too slowly to stay", "reacts too slowly to stay", "reacts too slowly to stay"], "rev-vdW-DF2": ["reacts too slowly to stay", "reacts too slowly to stay", "reacts too slowly to stay"], "optB88-vdW": ["reacts too slowly to stay", "reacts too slowly to stay", "reacts too slowly to stay"], "HSE06-D3(BJ)": ["reacts too slowly to stay", "reacts too slowly to stay", "reacts too slowly to stay"], "ωB97M-V": ["reacts too slowly to stay", "reacts too slowly to stay", "reacts too slowly to stay"]}}, "log10_of_the_precursor's_uptake_on_Ru(0001)_over_that_on_SiOCH": {"without the inhibitor": {"r²SCAN+rVV10": ["18.8 to 22.8", 18.6, 15.6], "rev-vdW-DF2": ["19.1 to 22.0", 17.8, 15.0], "optB88-vdW": ["14.4 to 18.1", 14.7, 12.4], "spread": [4.7, 3.9, 3.2]}}, "at_250_C": {"the inhibitor": "By r²SCAN+rVV10, on Ru(0001) the inhibitor thins or decomposes, and on SiOCH it reacts too slowly to stay. On Ru(0001) heat breaks up a better-held molecule of the layer in very roughly 10^-8 s (CH₃S* → CH₃* + S*, -0.1 eV), though its fragments may rejoin. What that leaves can differ from the calculated gap.", "without the inhibitor": "By r²SCAN+rVV10, on Ru(0001) the precursor binds by 3.2 eV and stays, and is assumed to be taken up at every collision, which is an upper limit, as any barrier on its way in is left out. On Ru(0001) its bound state already has a bond far longer than in the gas, and so is partly reacted. On SiOCH the precursor is taken up by reacting (O–H* + Ru(EtCp)₂ → O–Ru(EtCp)* + EtCpH), at under 10^-10 s⁻¹. On SiOCH part of that reaction's way has no calculated top, so the rate may be too high. Its calculated uptake is at least tenfold faster on Ru(0001) by all 3 methods."}}, "run_times": {"about": "Measured hours of all the calculations that this pair draws on, most of which other records share. A card is a GPU.", "programs": ["dft", "dft", "PET-MAD-S 1.6.0", "simple-dftd3 1.7"], "r²SCAN+rVV10": {"core_hours": 1908.46, "card_hours": 0.3}, "rev-vdW-DF2": {"core_hours": 235.08}, "optB88-vdW": {"core_hours": 259.86}, "HSE06-D3(BJ)": {"core_hours": 3.09, "card_hours": 0.06}, "ωB97M-V": {"core_hours": 4.54, "card_hours": 0.14}, "searches, and other runs": {"core_hours": 655.58, "card_hours": 0.23}}}